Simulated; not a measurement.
{"formula": "CH5Br3SZn", "space_group": "P1", "property": "Bader charges", "method": {"name": "r²SCAN+rVV10, with Bader's analysis of the density", "program": "our DFT code", "known_error": "In our tests on over 100 crystals, our DFT code's and VASP's mean charges of an element differed by 0.01 e in the median, and by about 0.3 e at most, in perchlorates, where our DFT code's match a calculation with all the electrons."}, "notes": ["Sites are numbered by element in the order of the structure's list, and are given only where an element's atoms differ by 0.05 e or more.", "A Bader charge is not an oxidation state: in a salt it's usually smaller, and in an alloy it also counts how the atoms share the space.", "Our own script averages the atoms' charges, and gives any maximum of the density on a bond between two like atoms of a non-metal or metalloid to those atoms.", "The remaining notes are on the crystal's structure and ground state.", "The gap in r²SCAN+rVV10 is typically 20 to 30% too narrow, by our tests."], "caution": "The crystal's structure or ground state is in some doubt; see the notes after the results.", "values": {"mean_charges_e": {"Zn": 1.01, "C": -0.16, "H": 0.13, "S": 0.24, "Br": -0.58}, "charges_of_unlike_sites_e": {"H1": 0.11, "H2": 0.18, "H3": 0.19, "H4": 0.1, "H5": 0.1, "H6": 0.11, "H7": 0.16, "H8": 0.09, "H9": 0.13, "H10": 0.1, "H11": 0.11, "H12": 0.16, "H13": 0.17, "H14": 0.12, "H15": 0.11, "H16": 0.11, "H17": 0.1, "H18": 0.09, "H19": 0.15, "H20": 0.11, "S1": 0.21, "S2": 0.21, "S3": 0.24, "S4": 0.29, "Br1": -0.56, "Br2": -0.55, "Br3": -0.58, "Br4": -0.56, "Br5": -0.57, "Br6": -0.58, "Br7": -0.6, "Br8": -0.58, "Br9": -0.58, "Br10": -0.57, "Br11": -0.56, "Br12": -0.61}, "mean_basin_volumes_Å3": {"Zn": 13.4, "C": 11.4, "H": 5.9, "S": 22.2, "Br": 37.8}}, "structure": {"cell": {"a": 6.892, "b": 7.787, "c": 15.695, "alpha": 88.94, "beta": 69.48, "gamma": 82.38}, "sites": [["Zn", "1a", 0, 0, 0], ["Zn", "1a", 0.1802, 0.7726, 0.4833], ["Zn", "1a", 0.5171, 0.2172, 0.9399], ["Zn", "1a", 0.68, 0.6313, 0.5199], ["C", "1a", 0.2489, 0.2112, 0.625], ["C", "1a", 0.2667, 0.5904, 0.153], ["C", "1a", 0.7855, 0.1925, 0.2776], ["C", "1a", 0.7666, 0.6529, 0.7813], ["H", "1a", 0.1057, 0.1553, 0.6362], ["H", "1a", 0.2269, 0.1627, 0.7816], ["H", "1a", 0.2661, 0.6668, 0.3008], ["H", "1a", 0.3856, 0.113, 0.6048], ["H", "1a", 0.1257, 0.5293, 0.1827], ["H", "1a", 0.2633, 0.3135, 0.5758], ["H", "1a", 0.4285, 0.3326, 0.7106], ["H", "1a", 0.4066, 0.5001, 0.1458], ["H", "1a", 0.4467, 0.8021, 0.1945], ["H", "1a", 0.2693, 0.644, 0.0883], ["H", "1a", 0.6523, 0.1635, 0.2611], ["H", "1a", 0.5366, 0.6299, 0.9315], ["H", "1a", 0.7471, 0.9531, 0.3811], ["H", "1a", 0.6451, 0.7312, 0.7629], ["H", "1a", 0.7916, 0.3316, 0.2762], ["H", "1a", 0.7595, 0.5151, 0.7751], ["H", "1a", 0.9301, 0.1201, 0.2326], ["H", "1a", 0.8373, 0.5817, 0.9203], ["H", "1a", 0.9379, 0.1169, 0.3948], ["H", "1a", 0.9187, 0.6892, 0.7415], ["S", "1a", 0.2221, 0.3124, 0.732], ["S", "1a", 0.2439, 0.7687, 0.2291], ["S", "1a", 0.7369, 0.1306, 0.3942], ["S", "1a", 0.7146, 0.7135, 0.8986], ["Br", "1a", 0.1857, 0.9065, 0.8472], ["Br", "1a", 0.2512, 0.4969, 0.4075], ["Br", "1a", 0.2787, 1.0155, 0.3895], ["Br", "1a", 0.3055, 0.7283, 0.6092], ["Br", "1a", 0.283, 0.0512, 0.0571], ["Br", "1a", 0.2925, 0.4732, 0.9298], ["Br", "1a", 0.7131, 0.1146, 0.7918], ["Br", "1a", 0.7571, 0.6671, 0.3606], ["Br", "1a", 0.7556, 0.3734, 0.5875], ["Br", "1a", 0.7668, 0.2774, 0.0155], ["Br", "1a", 0.8102, 0.8779, 0.5681], ["Br", "1a", 0.8078, 0.803, 0.103]], "relaxed_in": "r²SCAN+rVV10", "starting_structure": "a calculated one from the Alexandria database"}, "ground_state": {"method": "r²SCAN+rVV10", "program": "our DFT code", "energy_above_hull_meV_per_atom": 4, "magnetic_order": "none"}, "notes_on_the_results": {"notes": ["The basins leave out 3% of the cell, where the density is under 0.001 electrons per bohr³.", "The remaining notes are on the crystal's structure and ground state.", "The crystal's relaxation moved far from the starting structure."]}, "run_times": {"this_property": ["Our DFT code, r²SCAN+rVV10 single point with Bader charges (44 atoms, 60 k-points): 68 s on 16 vCPUs (Intel Xeon)."]}}